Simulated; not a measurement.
{"formula": "BaMg5Pd2", "space_group": "Immm", "property": "relaxed structure and formation energy", "method": {"name": "r²SCAN", "program": "dft", "known_error": "On alloys and other crystals with few anions or none in our tests, it missed measured formation enthalpies by 0.05 eV per atom and volumes by 1.5% on average. Its competing phases and elements may have used any of our builds. Put on one zero, their energies agreed within 0.13 meV per atom in nine of ten, but about one magnetic run in fifty ended in another state."}, "notes": ["A learned potential took the relaxation's first steps, and DFT finished it. No distortion of lower symmetry was looked for, except any that an order of spins or orbitals brings, so the crystal may be unstable against one.", "The hull is built from a list of measured and predicted phases of these elements, in the same method. Most of those were relaxed by a learned potential and then loosely by DFT, which in a few left the potential's cell as it was.", "In our tests the cohesive energies of 22 transition metals missed by 0.4 eV per atom on average, and a compound carries its elements' errors in proportion.", "The states at the Fermi level are averaged over about 0.1 eV.", "A label such as Mg1 counts that element's sites, in the structure's order.", "The formation energy is relative to bcc Ba, hcp Mg and fcc Pd (ferromagnetic in r²SCAN, unlike the real metal; the moments lower that metal by about 10 meV per Pd atom).", "Our list of phases has no other structure of this formula, so none was compared."], "values": {"formation_energy_eV_per_atom": -0.414, "energy_above_hull_meV_per_atom": 10, "cohesive_energy_eV_per_atom": 2.76, "band_gap_eV": 0.0, "states_at_fermi_level_per_eV_per_atom": 0.55, "unenhanced_sommerfeld_coefficient_mJ_per_K2_per_mol_of_atoms": 1.3, "density_g_per_cm3": 4.1, "volume_Å3_per_atom": 23.91, "magnetic_order": "none", "dimensions_of_bonding": 3, "is_polar": false, "nearest_neighbours_Å": {"Mg–Pd": 2.6, "Ba–Pd": 3.49}, "neighbours": {"Ba": "4 Pd at 3.49 Å and 14 Mg (8 at 3.83, 4 at 3.85 and 2 at 4.10 Å)", "Mg1": "2 Pd at 2.60 Å (180° apart), 8 Mg at 3.19 Å and 2 Ba at 4.10 Å", "Mg2": "3 Pd (1 at 2.76 and 2 at 2.79 Å), 6 Mg at 3.00 to 3.53 Å and 3 Ba (2 at 3.83 and 1 at 3.85 Å)", "Pd": "7 Mg (1 at 2.60, 2 at 2.76 and 4 at 2.79 Å) and 2 Ba at 3.49 Å"}, "lowest_mixture_of_other_formulas": [{"formula": "Mg5Pd2", "space_group": "P6_3/mmc", "share_of_atoms": 0.525, "formation_energy_eV_per_atom": -0.468, "structure_is_from": "the Materials Project"}, {"formula": "BaMg2Pd", "space_group": "Cmcm", "share_of_atoms": 0.4, "formation_energy_eV_per_atom": -0.43, "structure_is_by_analogy": true}, {"formula": "BaMg2", "space_group": "P6_3/mmc", "share_of_atoms": 0.075, "formation_energy_eV_per_atom": -0.097, "structure_is_from": "the Materials Project"}], "energy_above_that_mixture_meV_per_atom": 10}, "structure": {"cell": {"a": 4.392, "b": 8.201, "c": 10.62}, "sites": [["Ba", "2a", 0, 0, 0], ["Mg", "2d", 0.5, 0, 0.5], ["Mg", "8l", 0, 0.1831, 0.3336], ["Pd", "4j", 0.5, 0, 0.2551]], "relaxed_in": "r²SCAN", "before_relaxation": {"source": "a calculated one from the Alexandria database", "space_group": "Immm", "cell": {"a": 4.336, "b": 8.28, "c": 10.806}, "sites": [["Ba", "2a", 0, 0, 0], ["Mg", "2d", 0.5, 0, 0.5], ["Mg", "8l", 0, 0.1849, 0.3355], ["Pd", "4j", 0.5, 0, 0.2557]]}}, "notes_on_the_results": {"notes": ["The relaxed crystal is itself among the listed phases, one from Alexandria.", "No moments survive from a start with parallel spins. The first, coarse run had moments, which died in the relaxation."]}, "run_times": {"relaxation_and_ground_state": ["The learned potential PET-MAD, first guess at the structure, which DFT may not use (8 atoms): 12 s on 4 vCPUs (Intel Xeon).", "r²SCAN single point, 4 runs (8 atoms): from 7 s (192 k-points, light settings) to 22 s (540 k-points) on 4 vCPUs (AMD EPYC), summing to 60 s.", "r²SCAN relaxation, 2 runs (8 atoms, 288 k-points, spin-polarised, 4 steps): 17 to 19 s each on 16 vCPUs (AMD EPYC).", "r²SCAN single point with band energies (8 atoms, 288 k-points, bands at 192 k-points): 13 s on 16 vCPUs (AMD EPYC).", "Together these used 18 vCPU-minutes."]}}